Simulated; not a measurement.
{"formula": "Sr3MgPtO6", "space_group": "R-3c", "property": "electronic permittivity and Born charges", "method": {"name": "HSE06 perturbation theory, with the ions held, on the structure from r²SCAN", "program": "dft", "known_error": "In our tests of HSE06 on 19 crystals without moments, the electronic permittivity was typically 2% from the measured one, and at worst 35% too low."}, "notes": ["The indices and the reflectance, at normal incidence, hold well below the gap and above the vibrations, and the polarisability is by Clausius and Mossotti's relation. A single permittivity is a mean over directions, and the single index and the reflectance follow from the mean electronic permittivity. The principal indices are listed lowest first, and the birefringence is their spread.", "Tensors have x along a and y in the plane of a and b, and a Born tensor is that of the atom at its site's listed position, with a row for each direction of the field.", "The structure's stability wasn't tested in HSE06.", "The values leave out spin–orbit coupling.", "The remaining notes are on the crystal's structure and ground state.", "In our tests on compounds of Rh, Ir, Pd, Pt or Au with oxygen or a halogen, the gap in r²SCAN was typically 30 to 50% narrower than HSE06's, which may itself be too wide."], "values": {"electronic_permittivity": 3.94, "refractive_index": 1.99, "principal_refractive_indices": [1.968, 1.968, 2.021], "birefringence": 0.054, "reflectance_below_the_gap": 0.109, "electronic_polarisability_Å3_per_formula_unit": 17.6, "electronic_permittivity_tensor": [[3.87, 0, 0], [0, 3.87, 0], [0, 0, 4.09]], "born_charges_e": [{"site": "Sr", "mean": 2.63, "tensor": [[2.71, 0, 0], [0, 2.88, 0.32], [0, 0.32, 2.3]]}, {"site": "Mg", "mean": 1.91, "tensor": [[1.35, 0, 0], [0, 1.35, 0], [0, 0, 3.03]]}, {"site": "Pt", "mean": 2.18, "tensor": [[1.95, 0, 0], [0, 1.95, 0], [0, 0, 2.63]]}, {"site": "O", "mean": -2.0, "tensor": [[-1.66, 0.42, -0.26], [0.34, -2.23, 0.6], [-0.37, 0.73, -2.09]]}]}, "structure": {"cell": {"a": 9.637, "c": 11.114}, "sites": [["Sr", "18e", 0.3655, 0, 0.25], ["Mg", "6a", 0, 0, 0.25], ["Pt", "6b", 0, 0, 0], ["O", "36f", 0.0211, 0.1724, 0.3841]], "relaxed_in": "r²SCAN", "starting_structure": "a measured one from the Crystallography Open Database"}, "ground_state": {"method": "r²SCAN", "program": "dft", "energy_above_hull_meV_per_atom": 0, "magnetic_order": "none"}, "run_times": {"this_property": ["HSE06 single point (22 atoms, 3×3×3 k-mesh): 15 s on 16 vCPUs (AMD EPYC).", "HSE06 DFPT permittivity and Born charges with their ground state (22 atoms, 3×3×3 k-mesh, 4×4×4 k-mesh for the field's response in a reduced basis, 2×2×2 k-mesh for the exact exchange in that response): 19 min on 32 vCPUs (AMD EPYC).", "Together these used 10 vCPU-hours."]}}